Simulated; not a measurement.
{"formula": "CoIrSi", "space_group": "P4/nmm", "property": "orbital make-up of the electronic states", "method": {"name": "r²SCAN, with Löwdin's projections of the states", "program": "our DFT code", "known_error": "In our tests on 61 crystals, our DFT code and VASP agreed within 0.05 eV on a centre and 1 point on a share nine times in ten, but another choice of orbitals often changes a share by 10 to 60% of itself, and typically moves a centre by 0.1 eV, or by 0.3 for an early metal's d and 0.7 for a metal's p."}, "notes": ["Our DFT code projects the states on free atoms' orbitals, made orthogonal by Löwdin's method, and our own script averages over energy, so counts and shares are approximate.", "A shell's centre is the mean energy of the middle 80% of its filled states, over all its element's atoms, and its marks are the means around their 10% and 90% points. Its count includes its share of the bonds, so a formally empty shell has one too.", "Energies are from the Fermi level, and states are counted down to −12 eV, or −17 for Si 3p. A shell may have gaps between its marks, so its centre is a mean and needn't be a level. Weight in a distant band can pull a mark far out, and the centre too.", "Densities of states are of both spins, and are converged to about 5%, except beside narrow peaks and in dips. Those at the Fermi level are averaged over about 0.1 eV, so beside a steep edge they take in its tail.", "The rest of the states lies in shells that aren't named, such as most elements' outer s, or in no orbital, as between the atoms. Most metals' empty p shells aren't projected on, so their neighbours' counts and shares take in part of that weight.", "These states are calculated without spin–orbit coupling, which would split Ir 5d.", "The remaining notes are on the crystal's structure and ground state.", "r²SCAN puts the magnetic metals Cr, Fe and Co too low in energy beside many of their compounds, so one that has been made can seem unstable, most of all where that element is among its competing phases.", "r²SCAN can give a metal moments that are too large, or that the real one lacks, and can choose the wrong order."], "caution": "The crystal's structure or ground state is in some doubt; see the notes after the results.", "values": {"filled_shells": {"Co 3d": {"electrons_per_atom": 7.9, "centre_eV": -2.51, "lower_mark_eV": -5.1, "upper_mark_eV": -0.7}, "Ir 5d": {"electrons_per_atom": 8.1, "centre_eV": -3.41, "lower_mark_eV": -6.2, "upper_mark_eV": -1.1}, "Si 3p": {"electrons_per_atom": 2.9, "centre_eV": -5.05, "lower_mark_eV": -7.6, "upper_mark_eV": -1.8}}, "states_at_the_fermi_level_per_eV_per_atom": 0.63, "mean_states_per_eV_per_atom_in_ranges_from_the_fermi_level": {"−1.5 to 0 eV": 0.95, "−0.3 to 0 eV": 0.44, "0 to 0.3 eV": 0.86, "0 to 1.5 eV": 0.46}, "shares_at_the_fermi_level_percent": {"Co 3d": 64, "Ir 5d": 26, "Si 3p": 6, "the rest": 4}, "states_at_the_fermi_level_per_eV_per_atom_of_its_element": {"Co 3d": 1.21, "Ir 5d": 0.49, "Si 3p": 0.11}}, "structure": {"origin_choice": 2, "cell": {"a": 3.569, "c": 5.835}, "sites": [["Co", "2a", 0.75, 0.25, 0], ["Ir", "2c", 0.25, 0.25, 0.3458], ["Si", "2c", 0.25, 0.25, 0.7463]], "relaxed_in": "r²SCAN", "starting_structure": "a calculated one from the Alexandria database"}, "ground_state": {"method": "r²SCAN", "program": "our DFT code", "energy_above_hull_meV_per_atom": 115, "magnetic_order": "ferromagnetic"}, "notes_on_the_results": {"notes": ["Within 1.5 eV of the Fermi level the density of states, per eV and atom and averaged over about 0.1 eV, is highest (1.42) at −1.30 eV. Within 1.5 eV of the Fermi level it is lowest (0.27) at +1.25 eV.", "The remaining notes are on the crystal's structure and ground state.", "Another structure of this formula, one built by analogy with a form of MnIrSi, in space group Pnma, lies 83 meV per atom below the crystal."]}, "run_times": {"this_property": ["Our DFT code, r²SCAN single point with density of states (6 atoms, 600 k-points, 3,564-point k-mesh for the density of states, spin-polarised): 31 s on 16 vCPUs (Intel Xeon)."]}}